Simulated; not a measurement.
{"formula": "CaGe4O9", "space_group": "C2", "property": "phonon spectrum", "method": {"name": "harmonic phonons by finite displacements in r²SCAN", "program": "The DFT code for the forces and phonopy 4.13 for the dynamical matrices, with our own scripts for the force constants, their interpolation and the sums", "known_error": "In our tests of r²SCAN on insulators without moments, the highest optical frequency at Γ, without any longitudinal shift, was typically 1.3% from the measured one (91 crystals) and the entropy at 298 K 1.2% (62), with nine in ten within about 6 and 4%, but one soft polar mode was 30% too low. Those tests had phonopy's usual interpolation, and not this one, which hasn't been tested against measurement. It's least sure for the softest sound waves, which it can make too stiff or too soft, and so for the displacements, above all in layers, chains or molecules."}, "notes": ["The force constants are from frozen waves at 6 distinct wavevectors, on a superlattice that is at least 9 Å across.", "The LO–TO splitting is from Born charges and ε∞ found by perturbation theory with r²SCAN.", "The optical frequencies at Γ are without the shift of the longitudinal modes.", "On a superlattice under 10 Å across the displacements may be off by 5% or more, since it has few of the long waves on which they rest.", "The sums over the modes are given whether or not the crystal survives to each temperature, and leave out anharmonicity and thermal expansion.", "An instability between the calculated wavevectors could be missed, as could a weak one to a uniform strain.", "The Debye temperature is that of a Debye spectrum with the same mean frequency, and can lie far from the usual one, which rests on the sound waves.", "Wavevectors q are in the reciprocal axes of the conventional cell. After ≡ comes the shortest equivalent one.", "The remaining notes are on the crystal's structure and ground state.", "The gap in r²SCAN is typically 20 to 30% too narrow, by our tests."], "values": {"has_imaginary_modes": false, "highest_frequency_cm-1": 939, "optical_frequencies_at_gamma_cm-1": [102, 139, 140, 165, 173, 174, 178, 190, 214, 216, 233, 249, 258, 263, 271, 333, 339, 350, 355, 366, 408, 431, 441, 456, 459, 492, 531, 545, 569, 572, 720, 726, 749, 815, 822, 838, 862, 902, 904], "highest_longitudinal_frequency_at_gamma_cm-1": 937, "frequencies_at_zone_boundary_cm-1": {"q = (1, 0, 0) ≡ (0, 1, 0)": [55, 87, 105, 114, 122, 130, 156, 169, 178, 181, 187, 209, 218, 230, 257, 263, 269, 309, 326, 332, 353, 368, 370, 402, 433, 444, 457, 464, 500, 534, 560, 568, 613, 720, 749, 776, 818, 821, 842, 861, 906, 939], "q = (1/2, 1/2, 0)": [62, 87, 109, 123, 130, 136, 154, 158, 172, 178, 196, 208, 211, 224, 258, 262, 268, 314, 318, 340, 346, 369, 382, 402, 432, 447, 463, 469, 485, 514, 557, 565, 624, 714, 749, 791, 815, 829, 835, 863, 906, 934], "q = (0, 0, 1/2)": [72, 117, 123, 133, 141, 144, 151, 169, 182, 205, 206, 207, 224, 231, 247, 247, 263, 264, 274, 282, 354, 402, 424, 436, 436, 448, 452, 482, 485, 521, 539, 552, 585, 720, 735, 753, 803, 818, 880, 890, 895, 911], "q = (1, 0, 1/2)": [74, 96, 112, 123, 125, 140, 151, 171, 191, 196, 200, 209, 241, 242, 246, 249, 267, 277, 301, 308, 318, 399, 408, 427, 436, 442, 475, 489, 497, 534, 544, 549, 577, 706, 733, 761, 806, 808, 871, 892, 894, 922], "q = (1/2, 1/2, 1/2)": [88, 103, 105, 129, 138, 146, 160, 170, 180, 195, 205, 206, 222, 235, 242, 254, 258, 262, 272, 284, 361, 400, 418, 424, 445, 450, 460, 474, 497, 533, 541, 551, 571, 718, 742, 750, 806, 817, 876, 893, 896, 912]}, "dispersion_cm-1": {"(ζ, 0, 0)": {"ζ = 0": [0, 0, 0, 107, 139, 147, 165, 173, 174, 179, 190, 216, 225, 240, 258, 263, 271, 291, 333, 344, 354, 355, 386, 408, 431, 442, 459, 460, 492, 533, 545, 569, 622, 720, 744, 796, 815, 828, 838, 862, 904, 932], "ζ = 1/2*": [63, 82, 109, 125, 129, 134, 154, 165, 173, 188, 190, 204, 213, 225, 247, 265, 285, 308, 316, 333, 351, 370, 382, 400, 433, 446, 463, 469, 484, 518, 556, 563, 625, 715, 748, 789, 815, 829, 836, 863, 910, 931], "ζ = 1": [55, 87, 105, 114, 122, 130, 156, 169, 178, 181, 187, 209, 218, 230, 257, 263, 269, 309, 326, 332, 353, 368, 370, 402, 433, 444, 457, 464, 500, 534, 560, 568, 613, 720, 749, 776, 818, 821, 842, 861, 906, 939]}, "(0, ζ, 0)": {"ζ = 0": [0, 0, 0, 102, 140, 153, 165, 174, 174, 178, 193, 214, 233, 245, 249, 262, 263, 293, 333, 339, 350, 366, 380, 410, 431, 441, 456, 459, 502, 531, 568, 572, 604, 726, 749, 778, 818, 822, 841, 862, 902, 937], "ζ = 1/2*": [35, 56, 91, 103, 129, 136, 156, 168, 177, 181, 196, 212, 226, 238, 250, 266, 267, 298, 332, 332, 352, 367, 375, 407, 432, 443, 458, 458, 500, 533, 563, 570, 609, 723, 749, 777, 818, 821, 842, 861, 904, 938], "ζ = 1": [55, 87, 105, 114, 122, 130, 156, 169, 178, 181, 187, 209, 218, 230, 257, 263, 269, 309, 326, 332, 353, 368, 370, 402, 433, 444, 457, 464, 500, 534, 560, 568, 613, 720, 749, 776, 818, 821, 842, 861, 906, 939]}, "(0, 0, ζ)": {"ζ = 0": [0, 0, 0, 109, 139, 141, 165, 173, 174, 188, 190, 216, 219, 234, 249, 258, 271, 331, 333, 339, 355, 356, 385, 408, 431, 444, 458, 459, 492, 532, 545, 569, 582, 720, 726, 815, 815, 838, 840, 884, 904, 915], "ζ = 1/4*": [72, 73, 115, 121, 138, 146, 154, 167, 188, 190, 199, 209, 216, 227, 239, 258, 273, 278, 301, 317, 347, 389, 407, 424, 431, 452, 459, 468, 496, 519, 538, 562, 586, 713, 745, 770, 812, 822, 870, 886, 900, 914], "ζ = 1/2": [72, 117, 123, 133, 141, 144, 151, 169, 182, 205, 206, 207, 224, 231, 247, 247, 263, 264, 274, 282, 354, 402, 424, 436, 436, 448, 452, 482, 485, 521, 539, 552, 585, 720, 735, 753, 803, 818, 880, 890, 895, 911]}}, "density_of_states": {"bin_width_cm-1": 50, "percent_of_modes": [0, 4, 10, 11, 11, 8, 6, 4, 9, 7, 5, 5, 1, 0, 5, 3, 5, 5, 4]}, "mean_frequency_cm-1": 414, "mean_frequency_by_element_cm-1": {"Ca": 177, "Ge": 295, "O": 494}, "debye_temperature_of_the_mean_frequency_K": 794, "widest_gap_cm-1": 81, "branch_groups": [{"branches": 33, "range_cm-1": [0, 625], "kinetic_energy_percent": {"O": 57, "Ge": 34}}, {"branches": 9, "range_cm-1": [706, 939], "kinetic_energy_percent": {"O": 90, "Ge": 10}}], "zero_point_energy_meV_per_atom": 77.0, "vibrational_free_energy_meV_per_atom": {"50 K": 77, "100 K": 76, "200 K": 68, "298 K": 53, "600 K": -26, "1000 K": -185}, "vibrational_entropy_J_per_K_mol_atoms": {"50 K": 1.0, "100 K": 4.1, "200 K": 11.3, "298 K": 17.6, "600 K": 31.8, "1000 K": 43.8}, "isochoric_heat_capacity_J_per_K_mol_atoms": {"50 K": 2.4, "100 K": 7.1, "200 K": 13.8, "298 K": 17.7, "600 K": 22.5, "1000 K": 24.0}, "isochoric_specific_heat_at_298_K_J_per_g_K": 0.524, "mean_on_site_force_constant_N_per_m": {"Ca": 87, "Ge": 540, "O": 290}, "rms_displacement_along_one_axis_at_298_K_Å": {"Ca": 0.096, "Ge": 0.066, "O": 0.086}, "rms_displacement_along_one_axis_at_0_K_Å": {"Ca": 0.052, "Ge": 0.035, "O": 0.056}, "rms_displacement_by_axis_at_298_K_Å": {"Ca": {"a": 0.092, "b": 0.082, "c": 0.115}, "Ge": {"a": 0.068, "b": 0.069, "c": 0.06}, "O": {"a": 0.091, "b": 0.083, "c": 0.088}}}, "structure": {"cell": {"a": 7.208, "b": 11.119, "c": 4.715, "beta": 116.13}, "sites": [["Ca", "2a", 0, 0, 0], ["Ge", "2a", 0, 0.6865, 0], ["Ge", "2b", 0, 0.5105, 0.5], ["Ge", "4c", 0.2249, 0.286, 0.3173], ["O", "2a", 0, 0.2295, 0], ["O", "4c", 0.1051, 0.8168, 0.8467], ["O", "4c", 0.1441, 0.5718, 0.8755], ["O", "4c", 0.2017, 0.4211, 0.4918], ["O", "4c", 0.2218, 0.6731, 0.4023]], "relaxed_in": "r²SCAN", "starting_structure": "a calculated one from the Open Quantum Materials Database"}, "ground_state": {"method": "r²SCAN", "program": "dft", "energy_above_hull_meV_per_atom": 27, "magnetic_order": "none"}, "notes_on_the_results": {"notes": ["For the interpolation, each force constant, apart from the dipoles' part, which is summed by Ewald's method, is shared among its pair's periodic images, with weights that fall as the seventh power of their distance, and the shares are then adjusted to meet Born and Huang's conditions of rotational invariance and zero stress. That leaves the modes at the superlattice's own wavevectors as they were calculated.", "The zone's boundary is listed only where a wave doubles the cell. The softest mode there has 67% of its kinetic energy on Ge and 27% on O.", "The dispersion's lines are in the reciprocal axes of the conventional cell, and run from Γ up to the wave that doubles the primitive cell. A point with * is interpolated, which is least sure for the lowest branches, and can make a real mode imaginary, or an imaginary one real. At ζ = 0 the longitudinal modes have their shift for that direction. On a superlattice under 10 Å across, a low mode with * can be off by half or more, as one was in our test of HfVGe."]}, "run_times": {"this_property": ["r²SCAN single point, 47 runs (14 atoms, 72 k-points): 13 to 22 s each on 4 vCPUs (AMD EPYC), summing to 13 min.", "r²SCAN single point, 151 runs (28 atoms, 36 k-points): 10 to 21 s each on 16 vCPUs (AMD EPYC), summing to 34 min.", "r²SCAN DFPT permittivity and Born charges with their ground state (14 atoms, 60 k-points, further k-points of its own for the field's response): 13 s on 16 vCPUs (AMD EPYC).", "phonopy, phonon spectrum and thermal properties from given force constants (14 atoms): 6 s on 4 vCPUs (AMD EPYC).", "phonopy, phonon spectrum and thermal properties from given force constants (14 atoms): 40 s on 1 vCPU (Intel Xeon).", "phonopy, phonon density of states from given force constants (14 atoms): 16 s on 1 vCPU (Intel Xeon).", "phonopy, phonon dispersion from given force constants (14 atoms): 1 s on 1 vCPU (Intel Xeon).", "Together these used 10 vCPU-hours."]}}